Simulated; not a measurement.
{"formula": "Ti4O7", "space_group": "P1", "property": "the band gap in LAK, TASK, mTASK or HLE17, semilocal stand-ins for a hybrid", "method": {"name": "a meta-GGA made for gaps, starting from the crystal as relaxed in r²SCAN+U (U = 1.4 eV on Ti)", "program": "VASP 6.6.1", "settings": {"functional": "TASK"}, "run_in": "TASK", "in_general": "Each meta-GGA is self-consistent on the ground state's structure and magnetic order, without spin–orbit coupling. In our tests against measured gaps, mean errors for s–p semiconductors and wide-gap insulators were: TASK +0.1 and −0.5 eV, mTASK +0.4 and +0.5, LAK −0.2 and −2.4, HLE17 −0.3 and −1.7, and r²SCAN −0.6 and −2.5. All were low for oxides with empty d shells, and TASK averaged −0.7 in oxides and fluorides. VASP gives the levels, and our own scripts find the band edges. Any check in GPAW calls Libxc through a wrapper of our own for LAK and HLE17, and makes some of its PAW files afresh."}, "values": {"band_gap_in_TASK_in_eV": 0.23, "excess_of_the_least_direct_gap_over_the_band_gap_in_TASK_in_eV": 0}, "structure": {"cell": {"a": 5.651, "b": 6.948, "c": 7.138, "alpha": 63.92, "beta": 71.25, "gamma": 75.47}, "sites": [["Ti", "1a", 0, 0, 0], ["Ti", "1a", 0.0019, 0.9982, 0.5052], ["Ti", "1a", 0.4323, 0.7323, 0.3201], ["Ti", "1a", 0.4498, 0.7482, 0.8139], ["Ti", "1a", 0.5157, 0.2787, 0.6556], ["Ti", "1a", 0.5365, 0.2651, 0.1543], ["Ti", "1a", 0.8978, 0.4734, 0.6713], ["Ti", "1a", 0.9143, 0.467, 0.1715], ["O", "1a", 0.0903, 0.701, 0.4903], ["O", "1a", 0.1259, 0.8873, 0.7602], ["O", "1a", 0.176, 0.2583, 0.7915], ["O", "1a", 0.2561, 0.4642, 0.0498], ["O", "1a", 0.3323, 0.8284, 0.0657], ["O", "1a", 0.3738, 0.0242, 0.3201], ["O", "1a", 0.5115, 0.4273, 0.3369], ["O", "1a", 0.5412, 0.5962, 0.6147], ["O", "1a", 0.6303, 0.9782, 0.6531], ["O", "1a", 0.6876, 0.2038, 0.8976], ["O", "1a", 0.7431, 0.5399, 0.9384], ["O", "1a", 0.802, 0.7434, 0.1792], ["O", "1a", 0.8828, 0.1532, 0.2176], ["O", "1a", 0.9146, 0.3208, 0.4752]], "relaxed_in": "r²SCAN+U (U = 1.4 eV on Ti)", "starting_structure": "a measured one from the Crystallography Open Database"}, "notes_on_the_results": {"notes": ["Band gap in TASK, by VASP, on the structure and in the magnetic order that r²SCAN+U gave: 0.23 eV, direct. That is in the zone of the magnetic cell, which is twice as large as the crystal's primitive cell and folds its bands. It has no U, but was started by a run in r²SCAN with one, in the ground state's filling of the d orbitals, and kept that filling.", "Band gap in r²SCAN+U itself, by our DFT code in the ground state: 0.64 eV, indirect.", "Moments within atomic spheres in TASK: Ti 0.05 to 0.54 μB (r²SCAN+U has 0.03 to 0.61)."]}, "run_times": {"this_calculation": ["VASP, TASK ground state and band-edge search, including its r²SCAN+U start (44 atoms, 48 k-points, spin-polarised): 11 h on 16 vCPUs (AMD EPYC)."]}}